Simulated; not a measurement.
{"material": "amorphous SiO₂/largely crystalline HfO₂ with an oxide layer of 50% Be and 50% Ge", "family": "dipole layers between amorphous silica and largely crystalline hafnia", "design": {"dopant": "Be", "codopant": "Ge", "share": 50}, "added_cations_1e14_per_cm2": {"Be": 3.63, "Ge": 3.63}, "method": "Learned potentials made this structure. NEP89 quenched the two films, and PET-MAD relaxed them, and then, with every mass set to 25 u, melted the middle of the stack at 5000 K, held it at 3200 K for 4.5 ps, cooled it to 1400 K in 9 ps and then to 100 K, and relaxed it. r²SCAN at 500 eV (PAW, Γ point, dipole correction) then relaxed it for up to 12 steps, towards 0.12 eV/Å. Atoms tagged 0 stayed where the potentials put them, and those tagged 2 moved as one body. The undoped stacks' and crystalline oxides' values were calculated beforehand in the DFT code, with the same PAW files. A threshold shift is the vacuum step of a blank, which is the same stack with a layer of HfO₂, less this stack's.", "check_against_measurements": "This method missed its check: for six elements, differences between mean shifts were 0.32 V off, where 0.25 was allowed and predicting no change gives 0.44. That supports a large change's direction, and not its size. The other quantities are unchecked. No measured shift was compared for Be. No measured shift was compared for Ge.", "limits": "There is no silicon channel, gate metal or fixed charge, and the layer was put at the interface by hand. The potentials have no explicit long-range electrostatics. PET-MAD's energies favour large dipoles more than r²SCAN's do, so it probably exaggerates differences between layers. The slab's free faces can set its gap. The melt's height is fixed by an assumed volume for each oxide, which the added thickness mostly repeats.", "note": "This is one small glass. Its step scatters from glass to glass by 0.6 to 1.2 V, depending on the layer, so only the mean of many is a prediction. A state's shares are as the DFT code divides it among the atoms, and another division would give other shares.", "zero_of_the_shifts": "The blank only adds HfO₂ to HfO₂, which should shift nothing, yet its vacuum step lies 0.26 ± 0.05 V from that of the stack with no layer, for an unknown cause. So the zero of these shifts is unsure by about that much, and those from the blank were mostly more negative than the measured ones.", "threshold_shift_of_all_cells_V": {"mean": 0.158, "standard_error": 0.072, "cells": 126, "mean_from_the_stack_with_no_layer": 0.423}, "r2SCAN": {"vacuum_step_hafnia_less_silica_eV": -0.301, "slab_gap_eV": 3.81, "highest_filled_state_shares": {"O": 0.96, "Si": 0.0, "Hf": 0.04, "Ge": 0.0, "Be": 0.0}, "lowest_empty_state_shares": {"O": 0.6, "Si": 0.03, "Hf": 0.12, "Ge": 0.23, "Be": 0.02}, "threshold_shift_V": -1.288, "largest_force_left_eV_per_angstrom": 0.116, "dopants": {"Be": {"effective_coordination_number": 3.14, "oxygen_bond_angstrom": 1.568, "share_of_its_oxygens_on_Si": 0.0, "share_of_its_oxygens_on_Hf": 0.91}, "Ge": {"effective_coordination_number": 4.12, "oxygen_bond_angstrom": 1.779, "share_of_its_oxygens_on_Si": 0.21, "share_of_its_oxygens_on_Hf": 0.71}}, "Si_O_Si_bridges": 45, "oxygens_on_one_Si": 6, "O_O_bonds": 0}, "structure_from_the_learned_potentials": {"cell_angstrom": [10.5, 10.5, 28.0], "elements": "O Si O O Si O O O O O O O Si Si O O Si Si O O Si O O O O O O Si Si O Si Si O Si Si Si O Si O O O Si Si O O O O O Si Si O O Si Si O O O O O O Si O O O O Si O O O O Si O O O O Hf O O Hf O O O O O O O Hf O O O O O O Hf O O O O Hf O O O Hf Hf O O Hf Hf O O O O O O O O Hf O Hf O Hf Hf O Hf O Hf O Hf O Hf Hf O Hf O O Hf O Hf Hf O O Hf O Hf O Ge Be O Ge O O O Be O Ge Be O O O O Be O O Ge", "tags": "11101010001001110000010010011111101100010101111100010010000101001011001012222211221111222121212211221211112221111112122212222121211121212221121111111111111111111111", "positions_angstrom": [[2.621, 5.485, 10.047], [1.781, 8.136, 11.663], [0.571, 1.772, 10.955], [10.174, 3.996, 5.023], [5.732, 1.349, 11.824], [6.128, 1.006, 5.501], [5.92, 1.535, 10.201], [4.032, 7.667, 8.125], [0.287, 7.834, 7.339], [8.171, 8.088, 7.689], [5.196, 10.417, 12.273], [9.475, 1.37, 5.415], [5.433, 10.312, 6.396], [3.324, 4.209, 9.307], [9.591, 8.992, 9.668], [9.089, 0.356, 11.524], [9.619, 8.668, 8.089], [2.504, 10.096, 6.657], [2.319, 4.42, 5.402], [2.261, 8.677, 5.855], [0.765, 8.012, 5.795], [7.009, 6.876, 9.821], [1.303, 0.606, 6.284], [10.314, 9.224, 5.184], [7.285, 9.257, 10.765], [5.412, 8.695, 6.078], [7.575, 3.194, 5.325], [2.275, 5.313, 11.647], [4.544, 9.078, 11.683], [4.72, 4.045, 10.113], [7.006, 7.717, 11.212], [9.794, 1.729, 11.933], [10.344, 4.02, 9.529], [4.936, 7.294, 6.821], [4.823, 4.044, 11.74], [0.952, 3.23, 10.396], [6.409, 2.52, 7.628], [6.594, 1.3, 8.689], [6.242, 6.45, 7.268], [2.326, 2.962, 9.585], [8.523, 5.543, 8.247], [8.532, 10.124, 10.219], [10.264, 0.127, 6.068], [8.076, 0.809, 9.193], [8.957, 3.095, 11.681], [3.087, 8.827, 12.348], [8.09, 7.146, 12.295], [5.516, 7.788, 11.873], [9.132, 2.937, 5.732], [0.816, 5.0, 5.656], [6.099, 10.469, 7.878], [2.046, 8.096, 10.062], [6.217, 2.586, 6.002], [9.75, 4.507, 8.121], [1.673, 6.641, 12.261], [9.269, 3.171, 7.336], [0.504, 5.069, 7.254], [4.152, 6.164, 5.944], [0.719, 6.55, 5.091], [4.338, 9.326, 10.098], [3.755, 4.588, 6.175], [3.637, 4.898, 12.421], [2.544, 9.824, 8.249], [3.454, 4.271, 7.738], [0.345, 8.769, 12.01], [7.463, 6.754, 8.26], [6.264, 4.576, 12.172], [6.978, 1.678, 12.88], [3.888, 0.28, 6.255], [4.923, 3.544, 5.676], [3.237, 8.675, 9.121], [9.679, 10.195, 7.531], [2.199, 6.264, 17.843], [2.802, 2.437, 20.957], [0.076, 2.429, 21.151], [4.206, 7.678, 21.447], [2.834, 0.68, 22.908], [8.086, 0.681, 22.908], [7.732, 3.675, 13.06], [9.938, 7.524, 14.509], [0.07, 5.925, 21.156], [8.08, 4.18, 22.922], [9.476, 4.449, 19.346], [3.746, 4.138, 19.188], [9.96, 1.673, 13.55], [4.254, 0.607, 19.26], [9.453, 4.176, 21.447], [2.83, 4.177, 22.917], [0.395, 0.674, 22.966], [8.605, 5.172, 14.224], [2.793, 5.923, 20.959], [1.834, 2.53, 14.71], [8.043, 5.923, 20.961], [0.047, 0.017, 17.783], [8.052, 2.439, 20.961], [0.076, 9.424, 21.148], [3.803, 0.262, 14.642], [7.816, 4.593, 16.875], [1.543, 2.428, 22.539], [8.082, 7.676, 22.912], [9.301, 0.362, 19.273], [5.641, 7.683, 22.977], [4.179, 5.994, 18.445], [8.019, 0.889, 14.732], [2.166, 8.158, 15.507], [5.065, 5.912, 16.683], [4.206, 4.18, 21.446], [6.794, 2.431, 22.544], [5.322, 9.428, 21.155], [4.134, 7.801, 19.311], [0.996, 10.145, 14.108], [10.197, 5.862, 17.251], [8.927, 7.64, 19.258], [6.154, 5.056, 18.794], [1.257, 8.787, 18.133], [0.391, 7.677, 22.971], [3.787, 2.209, 15.037], [5.646, 0.68, 22.969], [9.458, 7.674, 21.444], [5.639, 4.18, 22.975], [5.786, 0.354, 17.614], [4.212, 0.682, 21.443], [2.83, 7.676, 22.914], [6.79, 5.929, 22.547], [5.327, 2.432, 21.154], [2.88, 2.295, 18.761], [5.319, 5.931, 21.16], [2.97, 9.473, 18.905], [2.8, 9.427, 20.958], [6.006, 3.818, 17.066], [8.035, 5.799, 18.725], [9.753, 1.029, 16.028], [1.542, 9.424, 22.539], [8.611, 9.676, 13.884], [8.052, 9.427, 20.959], [0.788, 5.004, 18.661], [0.388, 4.175, 22.973], [9.463, 0.676, 21.441], [6.792, 9.428, 22.541], [7.186, 9.629, 18.306], [7.343, 7.178, 17.369], [1.538, 5.924, 22.543], [1.663, 0.639, 18.959], [0.635, 7.529, 16.675], [1.664, 0.402, 16.35], [10.208, 9.078, 13.599], [8.424, 4.294, 15.544], [5.317, 3.446, 15.164], [2.886, 9.726, 15.687], [6.462, 2.138, 17.949], [4.014, 9.596, 17.102], [1.309, 3.268, 18.058], [8.126, 9.864, 19.476], [8.05, 2.925, 14.935], [8.253, 6.928, 14.049], [6.356, 6.785, 16.263], [1.211, 4.114, 11.739], [9.589, 8.866, 16.978], [6.776, 7.169, 14.838], [3.922, 2.137, 17.008], [8.238, 8.342, 17.847], [6.501, 0.368, 15.77], [4.622, 2.491, 12.28], [0.687, 1.222, 14.904]]}, "structure_after_r2SCAN": {"cell_angstrom": [10.5, 10.5, 28.0], "elements": "O Si O O Si O O O O O O O Si Si O O Si Si O O Si O O O O O O Si Si O Si Si O Si Si Si O Si O O O Si Si O O O O O Si Si O O Si Si O O O O O O Si O O O O Si O O O O Si O O O O Hf O O Hf O O O O O O O Hf O O O O O O Hf O O O O Hf O O O Hf Hf O O Hf Hf O O O O O O O O Hf O Hf O Hf Hf O Hf O Hf O Hf O Hf Hf O Hf O O Hf O Hf Hf O O Hf O Hf O Ge Be O Ge O O O Be O Ge Be O O O O Be O O Ge", "tags": "11101010001001110000010010011111101100010101111100010010000101001011001012222211221111222121212211221211112221111112122212222121211121212221121111111111111111111111", "positions_angstrom": [[2.623, 5.536, 10.035], [1.734, 8.199, 11.696], [0.54, 1.845, 10.97], [10.174, 3.996, 5.023], [5.653, 1.412, 11.771], [6.128, 1.006, 5.501], [5.864, 1.541, 10.149], [4.032, 7.667, 8.125], [0.287, 7.834, 7.339], [8.171, 8.088, 7.689], [5.155, 10.478, 12.266], [9.475, 1.37, 5.415], [5.433, 10.312, 6.396], [3.353, 4.261, 9.316], [9.583, 8.991, 9.666], [9.116, 0.339, 11.502], [9.619, 8.668, 8.089], [2.504, 10.096, 6.657], [2.319, 4.42, 5.402], [2.261, 8.677, 5.855], [0.765, 8.012, 5.795], [6.968, 6.892, 9.803], [1.303, 0.606, 6.284], [10.314, 9.224, 5.184], [7.241, 9.292, 10.708], [5.412, 8.695, 6.078], [7.575, 3.194, 5.325], [2.282, 5.383, 11.641], [4.492, 9.139, 11.689], [4.768, 4.161, 10.095], [6.941, 7.764, 11.174], [9.647, 1.823, 11.77], [10.405, 4.066, 9.508], [4.936, 7.294, 6.821], [4.845, 4.115, 11.729], [0.984, 3.281, 10.41], [6.409, 2.52, 7.628], [6.594, 1.3, 8.689], [6.242, 6.45, 7.268], [2.383, 3.003, 9.648], [8.523, 5.543, 8.247], [8.519, 10.124, 10.2], [10.264, 0.127, 6.068], [8.08, 0.828, 9.191], [8.752, 3.078, 11.299], [3.033, 8.924, 12.358], [8.043, 7.222, 12.24], [5.462, 7.842, 11.85], [9.132, 2.937, 5.732], [0.816, 5.0, 5.656], [6.099, 10.469, 7.878], [2.021, 8.129, 10.088], [6.217, 2.586, 6.002], [9.75, 4.507, 8.121], [1.686, 6.698, 12.279], [9.269, 3.171, 7.336], [0.504, 5.069, 7.254], [4.152, 6.164, 5.944], [0.719, 6.55, 5.091], [4.308, 9.353, 10.095], [3.755, 4.588, 6.175], [3.65, 4.967, 12.399], [2.544, 9.824, 8.249], [3.454, 4.271, 7.738], [0.286, 8.784, 12.049], [7.463, 6.754, 8.26], [6.291, 4.59, 12.2], [6.911, 1.776, 12.767], [3.888, 0.28, 6.255], [4.923, 3.544, 5.676], [3.221, 8.672, 9.131], [9.679, 10.195, 7.531], [1.815, 6.59, 17.689], [2.402, 2.769, 20.837], [-0.324, 2.761, 21.031], [3.806, 8.01, 21.327], [2.434, 1.012, 22.788], [7.686, 1.012, 22.788], [7.865, 3.733, 12.938], [9.738, 7.751, 14.476], [-0.33, 6.257, 21.036], [7.68, 4.511, 22.802], [9.096, 4.78, 19.226], [3.367, 4.48, 19.048], [9.596, 2.118, 13.4], [3.877, 0.938, 19.137], [9.053, 4.508, 21.327], [2.43, 4.509, 22.797], [-0.005, 1.006, 22.846], [8.537, 5.292, 14.185], [2.393, 6.255, 20.84], [1.444, 2.908, 14.614], [7.643, 6.255, 20.841], [-0.323, 0.33, 17.656], [7.652, 2.771, 20.841], [-0.324, 9.755, 21.028], [3.459, 0.631, 14.51], [7.416, 4.874, 16.751], [1.143, 2.76, 22.419], [7.682, 8.008, 22.792], [8.937, 0.642, 19.146], [5.241, 8.015, 22.857], [3.817, 6.34, 18.308], [7.668, 1.05, 14.665], [1.759, 8.554, 15.309], [4.692, 6.255, 16.553], [3.806, 4.512, 21.326], [6.394, 2.763, 22.424], [4.922, 9.76, 21.035], [3.74, 8.133, 19.185], [0.644, 10.593, 13.839], [9.787, 6.216, 17.185], [8.524, 7.998, 19.137], [5.772, 5.405, 18.669], [0.91, 9.124, 17.979], [-0.009, 8.009, 22.852], [3.395, 2.566, 14.954], [5.246, 1.012, 22.849], [9.058, 8.006, 21.324], [5.239, 4.511, 22.856], [5.427, 0.629, 17.518], [3.812, 1.013, 21.323], [2.43, 8.008, 22.794], [6.39, 6.26, 22.427], [4.927, 2.764, 21.034], [2.48, 2.638, 18.654], [4.919, 6.263, 21.04], [2.593, 9.812, 18.789], [2.4, 9.759, 20.838], [5.603, 4.111, 16.981], [7.666, 6.136, 18.596], [9.4, 1.338, 15.9], [1.142, 9.756, 22.419], [8.391, 9.872, 13.824], [7.652, 9.759, 20.84], [0.405, 5.349, 18.564], [-0.012, 4.507, 22.853], [9.063, 1.008, 21.322], [6.392, 9.76, 22.421], [6.828, 9.919, 18.19], [6.984, 7.49, 17.214], [1.138, 6.255, 22.423], [1.288, 0.97, 18.812], [0.297, 7.829, 16.552], [1.29, 0.722, 16.186], [10.004, 9.308, 13.517], [8.054, 4.459, 15.467], [4.918, 3.769, 15.104], [2.547, 10.08, 15.547], [6.101, 2.408, 17.797], [3.635, 9.928, 16.974], [0.919, 3.617, 17.949], [7.798, 10.095, 19.351], [7.657, 3.101, 14.861], [8.11, 7.025, 14.003], [6.043, 7.015, 16.106], [1.204, 4.192, 11.741], [9.227, 9.175, 16.849], [6.574, 7.24, 14.676], [3.522, 2.474, 16.914], [7.877, 8.65, 17.694], [6.129, 0.558, 15.664], [4.549, 2.559, 12.183], [0.324, 1.576, 14.788]]}, "run_times": ["melt and quench of 2 cells with the learned potential PET-MAD, 64 runs (164 atoms): 3,076 to 6,267 s each on 4 vCPUs (AMD EPYC).", "r²SCAN relaxation, 128 runs (164 atoms): 103 to 547 s each on 16 vCPUs (AMD EPYC, Intel Xeon).", "HSE06 single point, 4 runs (164 atoms): 415 to 1,285 s each on 16 vCPUs (AMD EPYC, Intel Xeon)."]}